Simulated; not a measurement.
{"material": "amorphous SiO₂/largely crystalline HfO₂ with an oxide layer of 75% Al and 25% Ba", "family": "dipole layers between amorphous silica and largely crystalline hafnia", "design": {"dopant": "Ba", "codopant": "Al", "share": 75}, "added_cations_1e14_per_cm2": {"Al": 5.44, "Ba": 1.81}, "method": "Learned potentials made this structure. NEP89 quenched the two films, and PET-MAD relaxed them, and then, with every mass set to 25 u, melted the middle of the stack at 5000 K, held it at 3200 K for 4.5 ps, cooled it to 1400 K in 9 ps and then to 100 K, and relaxed it. r²SCAN at 500 eV (PAW, Γ point, dipole correction) then relaxed it for up to 12 steps, towards 0.12 eV/Å. Atoms tagged 0 stayed where the potentials put them, and those tagged 2 moved as one body. The undoped stacks' and crystalline oxides' values were calculated beforehand in the DFT code, with the same PAW files. A threshold shift is the vacuum step of a blank, which is the same stack with a layer of HfO₂, less this stack's.", "check_against_measurements": "This method missed its check: for six elements, differences between mean shifts were 0.32 V off, where 0.25 was allowed and predicting no change gives 0.44. That supports a large change's direction, and not its size. The other quantities are unchecked. Measured with Al alone, in other stacks: +40 mV for each 10¹⁴/cm² (Suarez-Segovia et al., IEEE Electron Device Letters), and +0.12 V for 0.56 nm of its oxide (Zheng et al., IEEE Transactions on Electron Devices, 2022). No measured shift was compared for Ba.", "limits": "There is no silicon channel, gate metal or fixed charge, and the layer was put at the interface by hand. The potentials have no explicit long-range electrostatics. PET-MAD's energies favour large dipoles more than r²SCAN's do, so it probably exaggerates differences between layers. The slab's free faces can set its gap. The melt's height is fixed by an assumed volume for each oxide, which the added thickness mostly repeats.", "note": "This is one small glass. Its step scatters from glass to glass by 0.6 to 1.2 V, depending on the layer, so only the mean of many is a prediction. A state's shares are as the DFT code divides it among the atoms, and another division would give other shares.", "zero_of_the_shifts": "The blank only adds HfO₂ to HfO₂, which should shift nothing, yet its vacuum step lies 0.26 ± 0.05 V from that of the stack with no layer, for an unknown cause. So the zero of these shifts is unsure by about that much, and those from the blank were mostly more negative than the measured ones.", "threshold_shift_of_all_cells_V": {"mean": -0.43, "standard_error": 0.08, "cells": 127, "mean_from_the_stack_with_no_layer": -0.165}, "r2SCAN": {"vacuum_step_hafnia_less_silica_eV": 0.022, "slab_gap_eV": 3.893, "highest_filled_state_shares": {"Si": 0.0, "O": 0.95, "Hf": 0.05, "Ba": 0.0, "Al": 0.0}, "lowest_empty_state_shares": {"Si": 0.1, "O": 0.56, "Hf": 0.3, "Ba": 0.02, "Al": 0.03}, "threshold_shift_V": -1.262, "largest_force_left_eV_per_angstrom": 0.119, "dopants": {"Al": {"effective_coordination_number": 4.23, "oxygen_bond_angstrom": 1.794, "share_of_its_oxygens_on_Si": 0.52, "share_of_its_oxygens_on_Hf": 0.52}, "Ba": {"effective_coordination_number": 4.8, "oxygen_bond_angstrom": 2.689, "share_of_its_oxygens_on_Si": 0.91, "share_of_its_oxygens_on_Hf": 0.09}}, "Si_O_Si_bridges": 41, "oxygens_on_one_Si": 14, "O_O_bonds": 0}, "structure_from_the_learned_potentials": {"cell_angstrom": [10.5, 10.5, 29.0], "elements": "Si Si O O O O Si Si O Si Si Si O O Si O O O O O Si Si Si O Si Si O O Si Si O Si O O O O O Si Si O O O O O O O O O O O Si O Si O O O Si O O O Si O O O O O O O O Si Si O O O O O Hf Hf Hf O O O Hf O O O O O Hf O Hf O Hf O O O O Hf O O Hf O Hf Hf Hf O O Hf Hf O Hf O O O O O Hf O O O O O Hf Hf Hf O Hf O Hf O O O O O O Hf O O O O O Hf O Hf O Ba O Al O O O Al Al Al O O Al Ba Al O O O O", "tags": "1110111010001000001010101001111100010000111001100100101001011110011001011121111112121222212121211222122211121122221211122121211222111122222211211111111111111111111", "positions_angstrom": [[0.539, 1.353, 10.69], [8.114, 1.144, 9.393], [1.771, 5.617, 9.766], [2.651, 1.291, 7.406], [1.367, 9.081, 13.68], [9.935, 9.141, 11.947], [4.757, 6.356, 14.414], [8.625, 1.405, 6.297], [8.595, 4.989, 14.28], [2.862, 2.906, 7.337], [1.826, 6.92, 8.69], [10.411, 3.842, 6.247], [3.75, 7.624, 14.187], [6.499, 3.457, 7.57], [7.624, 4.631, 7.614], [4.256, 3.054, 6.416], [7.015, 5.874, 6.79], [8.949, 10.359, 5.874], [3.165, 4.161, 11.348], [7.37, 8.236, 5.749], [0.257, 10.085, 13.069], [3.783, 0.12, 7.444], [2.225, 4.02, 10.042], [3.461, 9.398, 6.413], [8.464, 8.407, 11.909], [7.291, 8.768, 8.955], [8.755, 1.414, 7.94], [6.285, 3.714, 15.137], [7.413, 2.576, 14.841], [7.339, 3.98, 10.453], [8.656, 6.916, 12.445], [4.621, 4.136, 12.078], [2.096, 7.242, 5.544], [6.136, 8.044, 8.065], [7.091, 1.838, 5.811], [3.524, 4.027, 17.626], [9.135, 4.276, 7.16], [0.604, 6.722, 6.031], [6.324, 7.329, 6.601], [3.176, 3.6, 8.795], [1.496, 0.35, 9.868], [0.707, 0.928, 12.27], [7.276, 2.399, 9.99], [7.843, 4.937, 9.178], [9.776, 2.42, 5.665], [7.637, 8.29, 10.488], [1.553, 8.304, 9.432], [1.421, 3.504, 6.83], [3.222, 7.095, 7.866], [8.373, 4.216, 11.633], [3.409, 7.758, 6.388], [8.639, 8.682, 7.996], [9.142, 4.027, 13.084], [4.869, 7.239, 5.88], [3.08, 9.127, 11.318], [10.0, 7.893, 5.766], [8.78, 8.806, 6.347], [9.461, 1.053, 10.329], [7.026, 10.352, 9.203], [5.822, 4.33, 11.001], [4.821, 1.895, 14.261], [4.74, 2.723, 12.863], [1.056, 2.892, 10.308], [5.224, 0.85, 7.22], [3.758, 9.966, 8.905], [0.185, 4.266, 12.847], [4.52, 5.358, 13.138], [0.204, 5.249, 5.41], [0.657, 6.54, 7.648], [2.508, 9.577, 9.932], [5.748, 2.313, 6.698], [7.612, 9.202, 13.072], [8.286, 2.23, 16.194], [6.19, 9.628, 19.892], [7.935, 2.542, 23.584], [9.775, 10.466, 14.344], [7.874, 6.351, 18.546], [4.83, 4.261, 19.39], [5.006, 7.793, 19.447], [3.66, 2.549, 19.654], [1.072, 4.411, 17.756], [2.685, 6.046, 23.578], [10.5, 7.679, 19.472], [10.377, 2.545, 23.527], [6.354, 1.33, 14.437], [7.937, 6.04, 23.579], [2.678, 9.546, 23.582], [10.33, 7.797, 21.57], [9.081, 7.794, 23.157], [3.862, 6.182, 18.866], [6.494, 9.542, 22.057], [6.058, 0.878, 17.897], [9.082, 0.791, 23.159], [1.105, 5.99, 19.95], [7.608, 4.288, 21.767], [3.282, 0.956, 17.699], [1.684, 7.627, 18.084], [3.829, 0.793, 23.157], [5.081, 0.792, 21.572], [7.61, 0.789, 21.771], [2.058, 2.566, 18.261], [5.081, 7.791, 21.57], [3.829, 7.795, 23.154], [3.831, 4.294, 23.159], [10.017, 0.729, 16.545], [3.753, 9.401, 19.171], [8.558, 4.152, 18.515], [1.245, 6.047, 22.051], [7.439, 9.75, 18.151], [6.238, 5.976, 19.884], [6.495, 6.041, 22.056], [7.609, 7.793, 21.769], [5.081, 4.292, 21.574], [10.332, 0.793, 21.571], [1.013, 9.36, 19.899], [10.378, 6.046, 23.524], [2.426, 5.876, 17.37], [2.76, 9.566, 16.148], [4.067, 2.54, 15.576], [2.359, 7.797, 21.763], [2.36, 0.796, 21.766], [6.261, 2.589, 19.876], [6.494, 2.539, 22.057], [7.459, 2.501, 18.151], [1.242, 9.546, 22.052], [9.687, 6.588, 17.541], [4.748, 0.778, 19.393], [10.373, 9.546, 23.526], [1.246, 2.545, 22.054], [2.684, 2.546, 23.583], [0.972, 2.868, 19.892], [6.37, 7.794, 17.958], [9.059, 6.119, 20.052], [8.479, 2.605, 13.621], [5.12, 9.542, 23.524], [9.082, 4.29, 23.154], [5.126, 2.542, 23.531], [5.127, 6.046, 23.53], [7.93, 9.542, 23.59], [2.36, 4.295, 21.767], [3.849, 0.586, 14.234], [10.318, 4.497, 19.489], [10.332, 4.291, 21.569], [1.947, 9.724, 18.109], [0.113, 9.289, 16.843], [5.024, 9.46, 12.636], [8.676, 0.887, 18.347], [8.001, 6.554, 14.065], [7.993, 9.933, 16.23], [4.209, 5.614, 15.795], [0.775, 0.926, 18.15], [2.349, 8.384, 14.948], [8.402, 9.383, 14.656], [2.944, 0.876, 15.802], [1.421, 6.976, 15.62], [6.014, 4.072, 17.733], [10.323, 7.602, 16.261], [1.07, 6.463, 12.42], [4.904, 3.984, 16.303], [8.639, 8.387, 18.987], [1.278, 1.519, 15.826], [9.015, 7.726, 15.014], [6.289, 6.863, 14.391]]}, "structure_after_r2SCAN": {"cell_angstrom": [10.5, 10.5, 29.0], "elements": "Si Si O O O O Si Si O Si Si Si O O Si O O O O O Si Si Si O Si Si O O Si Si O Si O O O O O Si Si O O O O O O O O O O O Si O Si O O O Si O O O Si O O O O O O O O Si Si O O O O O Hf Hf Hf O O O Hf O O O O O Hf O Hf O Hf O O O O Hf O O Hf O Hf Hf Hf O O Hf Hf O Hf O O O O O Hf O O O O O Hf Hf Hf O Hf O Hf O O O O O O Hf O O O O O Hf O Hf O Ba O Al O O O Al Al Al O O Al Ba Al O O O O", "tags": "1110111010001000001010101001111100010000111001100100101001011110011001011121111112121222212121211222122211121122221211122121211222111122222211211111111111111111111", "positions_angstrom": [[0.538, 1.367, 10.64], [8.108, 1.153, 9.393], [1.769, 5.622, 9.742], [2.651, 1.291, 7.406], [1.394, 9.105, 13.578], [9.956, 9.177, 11.855], [4.828, 6.422, 14.291], [8.625, 1.405, 6.297], [8.691, 4.99, 14.232], [2.862, 2.906, 7.337], [1.826, 6.92, 8.69], [10.411, 3.842, 6.247], [3.864, 7.719, 14.064], [6.499, 3.457, 7.57], [7.624, 4.631, 7.614], [4.256, 3.054, 6.416], [7.015, 5.874, 6.79], [8.949, 10.359, 5.874], [3.129, 4.179, 11.328], [7.37, 8.236, 5.749], [0.285, 10.106, 12.983], [3.783, 0.12, 7.444], [2.202, 4.027, 10.022], [3.461, 9.398, 6.413], [8.512, 8.404, 11.856], [7.291, 8.768, 8.955], [8.755, 1.414, 7.94], [6.302, 3.724, 14.972], [7.439, 2.584, 14.717], [7.308, 3.989, 10.427], [8.752, 6.915, 12.375], [4.613, 4.186, 11.993], [2.096, 7.242, 5.544], [6.136, 8.044, 8.065], [7.091, 1.838, 5.811], [3.571, 4.106, 17.484], [9.135, 4.276, 7.16], [0.604, 6.722, 6.031], [6.324, 7.329, 6.601], [3.176, 3.6, 8.795], [1.484, 0.355, 9.815], [0.741, 0.956, 12.207], [7.259, 2.401, 9.977], [7.843, 4.937, 9.178], [9.776, 2.42, 5.665], [7.644, 8.265, 10.462], [1.54, 8.315, 9.4], [1.421, 3.504, 6.83], [3.222, 7.095, 7.866], [8.299, 4.256, 11.627], [3.409, 7.758, 6.388], [8.639, 8.682, 7.996], [9.175, 4.026, 13.01], [4.869, 7.239, 5.88], [3.067, 9.126, 11.294], [10.0, 7.893, 5.766], [8.78, 8.806, 6.347], [9.455, 1.069, 10.312], [7.026, 10.352, 9.203], [5.772, 4.367, 10.874], [4.86, 1.954, 14.152], [4.782, 2.771, 12.75], [1.032, 2.901, 10.232], [5.224, 0.85, 7.22], [3.758, 9.966, 8.905], [0.203, 4.244, 12.684], [4.548, 5.438, 13.012], [0.204, 5.249, 5.41], [0.657, 6.54, 7.648], [2.492, 9.582, 9.915], [5.748, 2.313, 6.698], [7.643, 9.181, 13.007], [8.31, 2.274, 16.067], [6.213, 9.7, 19.743], [7.952, 2.63, 23.43], [9.789, 10.489, 14.234], [7.915, 6.418, 18.406], [4.879, 4.333, 19.242], [5.039, 7.869, 19.298], [3.704, 2.625, 19.506], [1.109, 4.471, 17.604], [2.702, 6.135, 23.424], [10.519, 7.763, 19.331], [10.394, 2.633, 23.373], [6.381, 1.345, 14.305], [7.954, 6.129, 23.425], [2.695, 9.634, 23.428], [10.347, 7.886, 21.416], [9.098, 7.882, 23.003], [3.893, 6.266, 18.717], [6.512, 9.63, 21.903], [6.095, 0.957, 17.771], [9.099, 0.879, 23.005], [1.142, 6.073, 19.78], [7.625, 4.377, 21.614], [3.32, 1.025, 17.554], [1.692, 7.703, 17.899], [3.846, 0.882, 23.003], [5.098, 0.88, 21.418], [7.627, 0.878, 21.617], [2.099, 2.642, 18.129], [5.098, 7.88, 21.416], [3.846, 7.883, 23.0], [3.848, 4.382, 23.005], [10.058, 0.793, 16.404], [3.786, 9.469, 19.013], [8.601, 4.222, 18.373], [1.262, 6.135, 21.897], [7.462, 9.814, 18.018], [6.268, 6.054, 19.729], [6.512, 6.129, 21.902], [7.626, 7.882, 21.615], [5.098, 4.381, 21.42], [10.349, 0.882, 21.417], [1.048, 9.435, 19.744], [10.395, 6.134, 23.37], [2.459, 5.937, 17.247], [2.814, 9.626, 16.006], [4.093, 2.596, 15.456], [2.376, 7.886, 21.609], [2.377, 0.885, 21.612], [6.3, 2.685, 19.731], [6.511, 2.628, 21.903], [7.505, 2.561, 18.034], [1.259, 9.635, 21.898], [9.735, 6.644, 17.412], [4.774, 0.847, 19.247], [10.39, 9.635, 23.373], [1.262, 2.634, 21.9], [2.701, 2.634, 23.429], [1.009, 2.949, 19.748], [6.392, 7.867, 17.802], [9.092, 6.196, 19.913], [8.524, 2.596, 13.517], [5.137, 9.63, 23.371], [9.099, 4.379, 23.001], [5.143, 2.63, 23.377], [5.144, 6.134, 23.376], [7.947, 9.631, 23.436], [2.377, 4.384, 21.614], [3.877, 0.653, 14.096], [10.355, 4.576, 19.341], [10.348, 4.38, 21.415], [1.984, 9.795, 17.968], [0.141, 9.358, 16.696], [5.095, 9.572, 12.498], [8.709, 0.942, 18.21], [8.096, 6.556, 13.995], [7.979, 9.97, 16.1], [4.272, 5.67, 15.652], [0.816, 1.01, 18.007], [2.432, 8.441, 14.814], [8.448, 9.386, 14.575], [2.971, 0.93, 15.663], [1.497, 7.019, 15.456], [6.062, 4.121, 17.576], [10.422, 7.653, 16.159], [1.122, 6.464, 12.426], [4.941, 4.038, 16.17], [8.664, 8.453, 18.84], [1.303, 1.553, 15.655], [9.101, 7.749, 14.916], [6.381, 6.851, 14.287]]}, "run_times": ["melt and quench of 2 cells with the learned potential PET-MAD, 64 runs (163 atoms): 2,420 to 5,878 s each on 4 vCPUs (AMD EPYC, Intel Xeon).", "r²SCAN relaxation, 127 runs (163 atoms): 106 to 1,000 s each on 16 vCPUs (AMD EPYC, Intel Xeon).", "HSE06 single point, 4 runs (163 atoms): 404 to 1,352 s each on 16 vCPUs (AMD EPYC, Intel Xeon)."]}